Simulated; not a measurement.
{"step": "Ta(NH)Cl2* → TaCl2* + NH*", "face": "ε-TaN(10-11)", "about": "Part of a network of reactions for the thermal atomic layer deposition of TaN on itself. The slab was cut from the crystal at rev-vdW-DF2's lattice (a = 5.210, c = 2.913 Å), and is 9.2 Å thick, with its lowest 58% of atoms held and N outermost. In rev-vdW-DF2 it had the lowest surface energy of 12 endings with the film's own formula, of 4 low-index faces that aren't polar, each in its smallest cell. In rev-vdW-DF2's tests of this slab with Cl, CO and an adatom, a finer k-mesh than the energies' moved an energy of adsorption by up to 0.02 eV (0.7%), a wider cell (where the site was the same) by 0.006 eV (0.3%), and more held layers by 0.03 eV (1.1%), where the percentages are of those energies' mean size. Vibrations are taken on a rigid slab, so by the reduced mass the stretch of a bond to one of its N, other than H's, can be a quarter or more too low. The film is taken to be this form of the crystal, though it may grow in another, or be amorphous.", "method": "Plane-wave PAW DFT in our DFT code. rev-vdW-DF2 made the structures and vibrations, from starts that learned potentials proposed, and r²SCAN+rVV10, optB88-vdW and RPBE are single points on those structures. optB88-vdW is close kin to rev-vdW-DF2, so their agreement shows little, and RPBE has no dispersion, so it binds large fragments too weakly. A star marks what is adsorbed. Each fragment is alone in its cell on a clean face, where a film that grows is crowded and rough. Energies are electronic, with no zero-point energy unless they say so. The slab is Ta48N48, with its lowest 56 atoms held, in a cell of 1.12 nm² by 25 Å, with a dipole correction. Its k-mesh is 2×2 shifted for structures and 3×3 shifted for energies, which are extrapolated from a Gaussian smearing of 0.2 eV. Each energy had a search for lower electronic states. rev-vdW-DF2's also tested for a magnet, and the other methods have spin only where it found one. Wavenumbers are with the slab held still, so by the reduced mass the stretch of a bond to one of its atoms is too low, by up to about half where that atom is much the lighter. Reactants and products are each at their lowest found, and apart, from runs that aren't among those timed here. Atoms count as bonded within 1.22 times the sum of their covalent radii plus 0.1 Å, and hollows of different stacking aren't told apart.", "search": "The learned potential PET-MAD began 18 scans and 40 guesses with the bonds half made, and refined the lowest, which it also tried at 24 other places. Another learned potential climbed from 32 copies of the lowest tops. A second search began from a low pose of Ta(NH)Cl2* that DFT had relaxed, and DFT also tried pulling that apart. DFT tried 2 of the lowest paths, and a lower one may exist. Moves between sites and conformers are taken to be faster than the step. One calculator jumped between all these structures, which is the likely cause of any warning on its trajectory's energy.", "known_errors": ["Against 15 barriers of small molecules on Ru, Rh, Ir and NiAl, derived from measurements (three are those of functionals that match molecular beams, one of them RPBE), the mean absolute error was 0.41 eV (46% of the mean size) in rev-vdW-DF2, 0.50 (55%) in r²SCAN+rVV10, 0.35 (39%) in optB88-vdW and 0.16 (18%) in RPBE. On average rev-vdW-DF2 put the 7 from the gas 0.56 eV (77%) too low, the 5 splittings on the surface 0.29 eV (31%) too low and the 3 recombinations 0.28 eV (22%) too high. In rev-vdW-DF2, 29 differences between them of over 0.2 eV (0.87 on average) were 58% off, and 86% had the right sign. So rev-vdW-DF2 missed our pass mark (0.2 eV and 25%, with differences under 50% off and 85% right in sign). RPBE met it. Trends between faces are barely tested. No measured case had a halogen, a precursor or a large ligand, or was on Mo or a silicide.", "In all 26 whole reactions that were checked against tabulated enthalpies (of metal halides, carbonyls and RuO₄), all four methods put the way from the gaseous precursor to the film too far uphill, by a mean 1.6 to 1.9 eV a molecule (47% to 57% of the mean size). Their spread doesn't show this error, and how it's shared among the steps is unknown.", "A random 162 steps were searched again on PET-MAD alone, about three times as hard and from another seed. In rev-vdW-DF2 its top was over 0.1 eV lower (about 14% of a typical barrier) in 24, and that much higher in 11. Only 10 of the lower ones were converged saddles that lead to the products, and those were at most 0.5 eV lower.", "As a test of the program alone, VASP made r²SCAN+rVV10 single points on the same structures for 1099 steps of smaller fragments without spin. Its barriers differed from our DFT code's by a mean 0.004 eV (0.6% of their mean size), and by at most 0.03."], "outcome": "The top is a saddle that was converged on DFT's forces, with a negative curvature along its mode. DFT relaxations from its two sides gave the structures before and after it. Those could stop at 0.05 eV/Å, so either may be a shelf and no true minimum.", "top_above_the_reactants_eV": {"rev-vdW-DF2": 0.93, "r²SCAN+rVV10": 1.03, "optB88-vdW": 0.96, "RPBE": 0.96, "range": "0.10 eV, 10% of their mean size (0.10 eV without RPBE)"}, "reaction_energy_eV": {"rev-vdW-DF2": 0.43, "r²SCAN+rVV10": 0.49, "optB88-vdW": 0.46, "RPBE": 0.4, "range": "0.09 eV, 20% of their mean size (0.06 eV without RPBE)", "signs": "agree"}, "rates": {"about": "By transition-state theory, at kT/h over the highest in free energy of the top and the two sides, with no tunnelling, diffusion or count of equivalent paths. Where two fragments meet, a constant is per site, and is to be multiplied by both coverages. The adsorbate's atoms vibrate harmonically on a rigid slab, with imaginary modes and those under 50 cm⁻¹ raised to that, which understates the entropy of what is loosely bound.", "°C": [200, 300, 400], "forward": {"rev-vdW-DF2_zero_point_change_to_the_top_eV": -0.01, "rev-vdW-DF2_prefactor_over_the_top_at_300_°C_per_s": "2.9e+12", "log10_rate_constant_per_s": {"rev-vdW-DF2": [2.7, 4.4, 5.6], "r²SCAN+rVV10": [1.6, 3.5, 4.9], "optB88-vdW": [2.3, 4.1, 5.4], "RPBE": [2.3, 4.1, 5.4], "range": [1.1, 0.9, 0.7], "range_without_RPBE": [1.1, 0.9, 0.7]}}, "backward": {"rev-vdW-DF2_zero_point_change_to_the_top_eV": -0.01, "rev-vdW-DF2_prefactor_over_the_top_at_300_°C_per_s": "1.8e+12", "log10_rate_constant_per_s": {"rev-vdW-DF2": [7.0, 8.0, 8.6], "r²SCAN+rVV10": [6.6, 7.6, 8.3], "optB88-vdW": [7.0, 8.0, 8.6], "RPBE": [6.4, 7.4, 8.1], "range": [0.6, 0.6, 0.5], "range_without_RPBE": [0.4, 0.4, 0.3]}}}, "in_rev-vdW-DF2": {"apart": {"Ta(NH)Cl2*": "Ta to 1 N and 4 Ta; Cl to 1 Ta; N to 2 Ta", "TaCl2*": "Ta to 2 N and 4 Ta; Cl to 1 Ta", "NH*": "N to 3 Ta"}, "along_the_path": {"before": {"eV_against_the_top_on_the_structures_mesh": -0.63, "parting_Ta1–N4_Å": 2.1, "bonded": "Ta to 2 N and 4 Ta; Cl to 1 Ta; N to 2 Ta"}, "top": {"eV_against_the_top_on_the_structures_mesh": 0.0, "parting_Ta1–N4_Å": 3.09, "bonded": "Ta to 2 N and 4 Ta; Cl to 1 Ta; N to 3 Ta"}, "after": {"eV_against_the_top_on_the_structures_mesh": -0.03, "parting_Ta1–N4_Å": 3.41, "bonded": "Ta to 2 N and 4 Ta; Cl to 1 Ta; N to 3 Ta"}}, "at_the_top": {"bonds_to_the_slab_Å": {"Ta1–N(s)": [1.95, 2.09], "Ta1–Ta(s)": [2.88, 2.96, 3.02, 3.66], "Cl3–Ta(s)": [2.5], "N4–Ta(s)": [2.04, 2.19, 2.73]}, "own_bonds_Å": {"Ta1–Cl2": 2.35, "Ta1–Cl3": 2.46, "N4–H5": 1.03}, "bader_charge_e": -0.61, "bader_charges_e": {"Ta1": 1.66, "Cl2": -0.61, "Cl3": -0.62, "N4": -1.41, "H5": 0.37}, "work_function_eV": {"clean": 4.28, "with_it": 4.77}, "d_band_centre_of_the_bonded_atoms_when_clean_eV": 0.92, "largest_move_of_a_slab_atom_Å": 0.16, "wavenumbers_cm-1": "49 51 81 95 122 148 177 223 296 340 391 568 689 830 3320", "structure_Å": "Ta1 0.00 0.00 1.07; Cl2 -0.91 0.00 3.24; Cl3 2.22 0.48 2.01; N4 -2.75 1.28 0.48; H5 -2.57 1.13 1.48; Ta(s) -1.69 0.41 -1.22; Ta(s) 0.39 -2.22 -0.85; Ta(s) 0.33 3.08 -0.87; N(s) 0.40 1.03 -0.70; Ta(s) 2.58 0.37 -0.47; N(s) -1.20 -1.23 0.15; Ta(s) -4.98 0.41 -0.84; Ta(s) -2.91 3.06 -0.51"}}, "doubts": ["Some of these results are doubtful; see the notes after them."], "notes_on_the_results": {"doubts": ["On a rigid slab the saddle has no imaginary mode, so its lowest one is left out of the rates."]}, "run_times": ["a search for a fragment's poses with the learned potential PET-MAD (101 atoms): 593 s on 16 vCPUs (AMD EPYC).", "a search for a step's saddles with the learned potential PET-MAD, 2 runs (101 atoms): 370 to 388 s each on 16 vCPUs (AMD EPYC, Intel Xeon).", "rev-vdW-DF2 search for a saddle and its ends in our DFT code, with the learned potential PET-MAD choosing the steps, 3 runs (101 atoms): 937 to 2,644 s each on 16 vCPUs (AMD EPYC, Intel Xeon).", "rev-vdW-DF2 relaxation of a slab in our DFT code (96 atoms): 72 s on 16 vCPUs (AMD EPYC).", "rev-vdW-DF2 single point on a slab in our DFT code, with a search for lower electronic states, 3 runs (96 to 101 atoms): 51 to 1,028 s each on 16 vCPUs (AMD EPYC, Intel Xeon).", "r²SCAN+rVV10 single point on a slab in our DFT code, with a search for lower electronic states, 2 runs (96 to 101 atoms): 514 to 1,595 s each on 16 vCPUs (Intel Xeon).", "optB88-vdW single point on a slab in our DFT code, with a search for lower electronic states, 2 runs (96 to 101 atoms): 78 to 109 s each on 16 vCPUs (AMD EPYC).", "RPBE single point on a slab in our DFT code, with a search for lower electronic states, 2 runs (96 to 101 atoms): 68 to 153 s each on 16 vCPUs (AMD EPYC, Intel Xeon).", "searches for saddles and their ends with a learned potential, and not DFT (101 atoms): 23 s on one shared H100.", "rev-vdW-DF2 force constants of an adsorbate by finite differences in our DFT code (101 atoms): 815 s on 16 vCPUs (AMD EPYC)."]}